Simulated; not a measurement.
{"formula": "Co4PdIn5", "space_group": "P4/mmm", "property": "orbital make-up of the electronic states", "method": {"name": "r²SCAN, with Löwdin's projections of the states", "program": "our DFT code", "known_error": "In our tests on 61 crystals, our DFT code and VASP agreed within 0.05 eV on a centre and 1 point on a share nine times in ten, but another choice of orbitals often changes a share by 10 to 60% of itself, and typically moves a centre by 0.1 eV, or by 0.3 for an early metal's d and 0.7 for a metal's p."}, "notes": ["Our DFT code projects the states on free atoms' orbitals, made orthogonal by Löwdin's method, and our own script averages over energy, so counts and shares are approximate.", "A shell's centre is the mean energy of the middle 80% of its filled states, over all its element's atoms, and its marks are the means around their 10% and 90% points. Its count includes its share of the bonds, so a formally empty shell has one too.", "Energies are from the Fermi level, and states are counted down to −12 eV, or −17 for In 5s and In 5p. A shell may have gaps between its marks, so its centre is a mean and needn't be a level. Weight in a distant band can pull a mark far out, and the centre too.", "Densities of states are of both spins, and are converged to about 5%, except beside narrow peaks and in dips. Those at the Fermi level are averaged over about 0.1 eV, so beside a steep edge they take in its tail.", "The rest of the states lies in shells that aren't named, such as most elements' outer s, or in no orbital, as between the atoms. Most metals' empty p shells aren't projected on, so their neighbours' counts and shares take in part of that weight.", "These states are calculated without spin–orbit coupling, which would split In 5p.", "The remaining notes are on the crystal's structure and ground state.", "r²SCAN puts the magnetic metals Cr, Fe and Co too low in energy beside many of their compounds, so one that has been made can seem unstable, most of all where that element is among its competing phases.", "r²SCAN can give a metal moments that are too large, or that the real one lacks, and can choose the wrong order."], "caution": "The crystal's structure or ground state is in some doubt; see the notes after the results.", "structure": {"cell": {"a": 3.145, "c": 15.904}, "sites": [["Pd", "1a", 0, 0, 0], ["Co", "2g", 0, 0, 0.2055], ["Co", "2g", 0, 0, 0.4029], ["In", "1d", 0.5, 0.5, 0.5], ["In", "2h", 0.5, 0.5, 0.1089], ["In", "2h", 0.5, 0.5, 0.3045]], "relaxed_in": "r²SCAN", "starting_structure": "a guess, made by putting other elements into a known structure and scaling its cell"}, "values": {"filled_shells": {"Pd 4d": {"electrons_per_atom": 9.4, "centre_eV": -3.47, "lower_mark_eV": -5.1, "upper_mark_eV": -2.0}, "Co 3d": {"electrons_per_atom": 8.0, "centre_eV": -1.89, "lower_mark_eV": -3.4, "upper_mark_eV": -0.7}, "In 5s": {"electrons_per_atom": 1.0, "centre_eV": -6.76, "lower_mark_eV": -9.7, "upper_mark_eV": -3.2}, "In 5p": {"electrons_per_atom": 2.3, "centre_eV": -4.06, "lower_mark_eV": -8.2, "upper_mark_eV": -1.1}}, "states_at_the_fermi_level_per_eV_per_atom": 0.45, "mean_states_per_eV_per_atom_in_ranges_from_the_fermi_level": {"−1.5 to 0 eV": 1.0, "−0.3 to 0 eV": 0.47, "0 to 0.3 eV": 0.39, "0 to 1.5 eV": 0.47}, "shares_at_the_fermi_level_percent": {"Co 3d": 66, "In 5p": 18, "Pd 4d": 4, "In 5s": 3, "the rest": 9}, "states_at_the_fermi_level_per_eV_per_atom_of_its_element": {"Pd 4d": 0.19, "Co 3d": 0.74, "In 5s": 0.026, "In 5p": 0.16}}, "ground_state": {"method": "r²SCAN", "program": "our DFT code", "energy_above_hull_meV_per_atom": 187, "magnetic_order": "antiferromagnetic"}, "notes_on_the_results": {"notes": ["Within 1.5 eV of the Fermi level the density of states, per eV and atom and averaged over about 0.1 eV, is highest (1.58) at −0.90 eV. Within 1.5 eV of the Fermi level it is lowest (0.29) at the upper end of that range.", "The remaining notes are on the crystal's structure and ground state.", "In its magnetic order, a distortion strains the crystal by up to 1.5%, which is averaged out in the structure that is given."]}, "run_times": {"this_property": ["Our DFT code, r²SCAN single point with density of states (20 atoms, 396 k-points, 2,541-point k-mesh for the density of states, spin-polarised): 3.8 min on 16 vCPUs (AMD EPYC)."]}}